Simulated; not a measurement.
{"formula": "La2NiGe3", "space_group": "Pmm2", "property": "orbital make-up of the electronic states", "method": {"name": "r²SCAN, with Löwdin's projections of the states", "program": "our DFT code", "known_error": "In our tests on 61 crystals, our DFT code and VASP agreed within 0.05 eV on a centre and 1 point on a share nine times in ten, but another choice of orbitals often changes a share by 10 to 60% of itself, and typically moves a centre by 0.1 eV, or by 0.3 for an early metal's d and 0.7 for a metal's p."}, "notes": ["Our DFT code projects the states on free atoms' orbitals, made orthogonal by Löwdin's method, and our own script averages over energy, so counts and shares are approximate.", "A shell's centre is the mean energy of the middle 80% of its filled states, over all its element's atoms, and its marks are the means around their 10% and 90% points. Its count includes its share of the bonds, so a formally empty shell has one too.", "Energies are from the Fermi level, and states are counted down to −12 eV, or −17 for La 5d, Ge 4s and Ge 4p. A shell may have gaps between its marks, so its centre is a mean and needn't be a level. Weight in a distant band can pull a mark far out, and the centre too.", "Densities of states are of both spins, and are converged to about 5%, except beside narrow peaks and in dips. Those at the Fermi level are averaged over about 0.1 eV, so beside a steep edge they take in its tail.", "The rest of the states lies in shells that aren't named, such as most elements' outer s, or in no orbital, as between the atoms. Most metals' empty p shells aren't projected on, so their neighbours' counts and shares take in part of that weight.", "The d shell of La is wide enough to take in part of the neighbours' states, so its weight in the filled states and at the Fermi level can be too high.", "The f shell of La is empty in the free atom, so its count is mixed in from other states, and its weight in the filled states and at the Fermi level depends much on the projection."], "values": {"filled_shells": {"La 5d": {"electrons_per_atom": 2.1, "centre_eV": -2.42, "lower_mark_eV": -7.8, "upper_mark_eV": -0.5}, "La 4f": {"electrons_per_atom": 0.2, "centre_eV": -1.72, "lower_mark_eV": -5.2, "upper_mark_eV": -0.3}, "Ni 3d": {"electrons_per_atom": 8.9, "centre_eV": -1.86, "lower_mark_eV": -3.0, "upper_mark_eV": -0.9}, "Ge 4s": {"electrons_per_atom": 1.3, "centre_eV": -8.87, "lower_mark_eV": -10.9, "upper_mark_eV": -4.8}, "Ge 4p": {"electrons_per_atom": 2.8, "centre_eV": -2.92, "lower_mark_eV": -6.5, "upper_mark_eV": -0.9}}, "states_at_the_fermi_level_per_eV_per_atom": 0.37, "mean_states_per_eV_per_atom_in_ranges_from_the_fermi_level": {"−1.5 to 0 eV": 0.68, "−0.3 to 0 eV": 0.3, "0 to 0.3 eV": 0.66, "0 to 1.5 eV": 0.56}, "shares_at_the_fermi_level_percent": {"La 5d": 54, "Ge 4p": 17, "Ni 3d": 14, "La 4f": 5, "Ge 4s": 2, "the rest": 8}, "states_at_the_fermi_level_per_eV_per_atom_of_its_element": {"La 5d": 0.6, "La 4f": 0.054, "Ni 3d": 0.32, "Ge 4s": 0.018, "Ge 4p": 0.13}}, "structure": {"cell": {"a": 4.244, "b": 4.365, "c": 7.222}, "sites": [["La", "1a", 0, 0, 0], ["La", "1c", 0.5, 0, 0.4976], ["Ni", "1b", 0, 0.5, 0.3171], ["Ge", "1b", 0, 0.5, 0.6388], ["Ge", "1d", 0.5, 0.5, 0.1842], ["Ge", "1d", 0.5, 0.5, 0.8339]], "relaxed_in": "r²SCAN", "starting_structure": "a calculated one from the Alexandria database"}, "ground_state": {"method": "r²SCAN", "program": "our DFT code", "energy_above_hull_meV_per_atom": 37, "magnetic_order": "none"}, "notes_on_the_results": {"notes": ["Within 1.5 eV of the Fermi level the density of states, per eV and atom and averaged over about 0.1 eV, is highest (1.15) at the lower end of that range. Within 1.5 eV of the Fermi level it is lowest (0.29) at +0.65 eV.", "The remaining notes are on the crystal's structure and ground state.", "The crystal lies 37 meV per atom above another structure of this formula, one built by analogy with a form of Ce₂NiGe₃, in space group P6/mmm."]}, "run_times": {"this_property": ["Our DFT code, r²SCAN single point with density of states (6 atoms, 360 k-points, 2,160-point k-mesh for the density of states): 50 s on 16 vCPUs (Intel Xeon)."]}}